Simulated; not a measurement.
{"title": "SiH₄(g) + H* → SiH₃* + H₂(g), at a surface N atom on H-covered InN(000-1)", "sort": "exchange with a surface group", "process": "epitaxy on InN from the vapour, or its doping, pretreatment or contamination", "equation": "SiH₄(g) + H* → SiH₃* + H₂(g)", "surface": "H-covered InN(000-1): the face that ends in N. Three top atoms in four bear H. The site is a surface N atom. In the equation, * marks a group on the surface.", "molecules": ["silane"], "series": [{"series": "exchange with a surface group, as the crystal changes (reaction: SiH₄(g) + H* → SiH₃* + H₂(g); face: (000-1); cover of the other sites: H)", "what_changes": "the crystal", "here": "InN, at a surface N atom, with one top atom in four uncovered"}, {"series": "exchange with a surface group, as the face changes (reaction: SiH₄(g) + H* → SiH₃* + H₂(g); crystal: InN; cover of the other sites: H)", "what_changes": "the face", "here": "(000-1), at a surface N atom, with one top atom in four uncovered"}, {"series": "exchange with a surface group, as the reaction changes (crystal: InN; face: (000-1); cover of the other sites: H; at a surface N atom, with one top atom in four uncovered)", "what_changes": "the reaction", "here": "SiH₄(g) + H* → SiH₃* + H₂(g)"}], "method": {"slab": "The slab has 8 atomic layers, and was built at the bulk's r²SCAN+rVV10 lattice constants. Its lowest two layers are held, as is the underside's ending of H on three dangling bonds in four and NH₃ on the fourth. The top's reconstruction and cover were chosen, and weren't tested against others. For this record DFT relaxed all but the 45 held atoms of the slab's 126 (In₄₈N₅₁H₂₇), in a periodic cell of 12.25 by 12.25 Å at 120° (1.30 nm²) that is 27.5 Å high.", "dft": "Plane-wave PAW DFT in our DFT code, with a cutoff of 510 eV (around which the plane waves fade out), a 2×2 mesh of k-points shifted from Γ by 0.5 and 0.5 of a step, Gaussian smearing of 0.02 eV and a dipole correction. Each gas is one molecule in a box, at the same cutoff. Structures were converged on r²SCAN+rVV10's own forces, to 0.03 eV/Å unless a doubt says otherwise, by our optimiser, in which a learned potential only chooses the next point. Each energy is then a single point with a search for lower electronic states, magnetic ones included. The values in HSE06-D3(BJ), rev-vdW-DF2 and RPBE are such single points on r²SCAN+rVV10's structures, and not those methods' own minima or saddles. RPBE has no dispersion term, so can put a state that dispersion binds, as it does a large adsorbed molecule, far too high.", "search": "Paths were searched with the potential PET-MAD (PET-MAD-S 1.6, learned from r²SCAN without spin), with D3(BJ) added. From 2 choices of reacting atoms it relaxed 112 poses with the bonds half made, tried to climb from 16 of them to saddles, and drove the bonds from 10 other starts, and found 3 paths, repeats included. The choices were of these sorts: the molecule's H atom bonds to the surface group's H atom, and the rest of the molecule stays on the surface; the molecule's Si atom gives one of its own H atoms to the leaving group, and takes the surface's. One of the lowest paths was then tried in DFT. Each saddle has a negative curvature in DFT, and was followed down on both sides. A lower path, or another reaction altogether, may exist. Any barrier between the gas and the path's start wasn't searched for in DFT.", "zero_point_terms": "They are harmonic, from the vibrations of 10 atoms at and around the reacting bonds, with all the others held. Each is for r²SCAN+rVV10's own states, and needn't suit a method whose value is between others. ", "warnings": "The optimiser's points go through the program's interface for dynamics, which can warn of a trajectory's energy whenever the search jumps to an unrelated structure. A real change of electronic state at a given structure shows against its single point, and is then listed as a doubt."}, "known_errors": ["This sort of step hasn't been checked against measurements. Where 17 of our saddles' energies from the gas were set against experiments, mostly for small molecules on silicon and metals, r²SCAN+rVV10 was off by 0.38 eV on average (70% of their mean size), and too low in 16. On the same structures the error was 0.30 eV (55%) in rev-vdW-DF2, 0.28 eV (51%) in RPBE.", "In 94 random steps of this kind, a second search with two to four times the tries found a path more than 0.1 eV lower, or one with no barrier, in 6, where barriers averaged 1.0 eV. Six slower ones hadn't ended, and neither search can find a mechanism that wasn't among its routes.", "On our structures, mostly of non-metals, VASP's single points repeated 133 of r²SCAN+rVV10's barriers to 0.008 eV on average (1% of their mean size), and 159 reaction energies to 0.012 eV (1%). A finer k-mesh moved such values by under 0.01 eV on average (under 1%), and by 0.17 eV at most.", "Energies are electronic ones, extrapolated to no smearing, with no zero-point, thermal or entropy terms and no spin–orbit coupling. They hold for this slab and coverage, and the slab's size wasn't varied for this case."], "reacting_bonds": {"site_and_mechanism": "the molecule's H atom bonds to the surface group's H atom, and the rest of the molecule stays on the surface", "bonds_to_form": ["H128–H125"], "bonds_to_break": ["Si127–H128", "N6–H125"], "pairs_that_the_search_drew_together": ["Si127–N6"]}, "outcome": "One saddle was found on the path.", "values": [{"quantity": "barrier", "definition": "The energy of the saddle less that of the path's start.", "eV": {"r²SCAN+rVV10": 0.79, "HSE06-D3(BJ)": 0.88, "rev-vdW-DF2": 0.68, "RPBE": 0.67}, "agreement": "The slab's 3 methods with dispersion span 0.20 eV, or 25% of r²SCAN+rVV10's value.", "zero_point_term_to_add_eV": {"r²SCAN+rVV10": -0.16}}, {"quantity": "saddle's energy from the gas", "definition": "The energy of the saddle less that of the reactants apart. It's negative where the saddle lies below the gas's level.", "eV": {"r²SCAN+rVV10": 0.13, "HSE06-D3(BJ)": 0.03, "rev-vdW-DF2": 0.27, "RPBE": 0.91}, "agreement": "The slab's 3 methods with dispersion agree on the sign, and span 0.24 eV, or 185% of r²SCAN+rVV10's value. RPBE, without dispersion, has the same sign as r²SCAN+rVV10.", "zero_point_term_to_add_eV": {"r²SCAN+rVV10": -0.13}}, {"quantity": "reverse barrier", "definition": "The energy of the saddle less that of the path's end.", "eV": {"r²SCAN+rVV10": 0.65, "HSE06-D3(BJ)": 0.59, "rev-vdW-DF2": 0.71, "RPBE": 0.83}, "agreement": "The slab's 3 methods with dispersion span 0.12 eV, or 18% of r²SCAN+rVV10's value.", "zero_point_term_to_add_eV": {"r²SCAN+rVV10": -0.03}}, {"quantity": "largest rise", "definition": "Each method's own largest rise from one state to a later one, between the reactants and the products, among the states that it calculated. In r²SCAN+rVV10 it's from the path's start to the saddle.", "eV": {"r²SCAN+rVV10": 0.79, "HSE06-D3(BJ)": 0.88, "rev-vdW-DF2": 0.68, "RPBE": 0.91}, "agreement": "The slab's 3 methods with dispersion span 0.20 eV, or 25% of r²SCAN+rVV10's value.", "zero_point_term_to_add_eV": {"r²SCAN+rVV10": -0.16}}, {"quantity": "adsorption energy", "definition": "The energy of the path's start less that of the reactants apart. It's negative where the gas binds, before it reacts. Only places near the reacting sites were searched.", "eV": {"r²SCAN+rVV10": -0.66, "HSE06-D3(BJ)": -0.85, "rev-vdW-DF2": -0.41, "RPBE": 0.24}, "agreement": "The slab's 3 methods with dispersion agree on the sign, and span 0.44 eV, or 67% of r²SCAN+rVV10's value. RPBE, without dispersion, has the opposite sign to r²SCAN+rVV10.", "zero_point_term_to_add_eV": {"r²SCAN+rVV10": 0.03}}, {"quantity": "reaction energy", "definition": "The energy of the products apart less that of the reactants apart. It's negative where the step releases energy. The surface after was relaxed from this path's end, and may not be in its lowest form.", "eV": {"r²SCAN+rVV10": -0.42, "HSE06-D3(BJ)": -0.43, "rev-vdW-DF2": -0.35, "RPBE": 0.07}, "agreement": "The slab's 3 methods with dispersion agree on the sign, and span 0.08 eV, or 19% of r²SCAN+rVV10's value. RPBE, without dispersion, has the opposite sign to r²SCAN+rVV10.", "zero_point_term_to_add_eV": {"r²SCAN+rVV10": -0.17}}, {"quantity": "reaction energy to the lowest product found", "definition": "The same equation's energy, to the lowest product of a separate search over sites and conformers, which a learned potential proposed and DFT relaxed. No path to that product was calculated. This case's series take this value. In it N6 is bonded to Si127, In17, In16 and In20; H125 is bonded to Si127; Si127 is bonded to H131, H125, H130 and N6.", "eV": {"r²SCAN+rVV10": -0.5, "HSE06-D3(BJ)": -0.53, "rev-vdW-DF2": -0.43, "RPBE": -0.01}, "agreement": "The slab's 3 methods with dispersion agree on the sign, and span 0.10 eV, or 20% of r²SCAN+rVV10's value."}, {"quantity": "reaction energy before anything leaves", "definition": "The energy of the path's end less that of the reactants apart.", "eV": {"r²SCAN+rVV10": -0.51, "HSE06-D3(BJ)": -0.56, "rev-vdW-DF2": -0.44, "RPBE": 0.08}, "agreement": "The slab's 3 methods with dispersion agree on the sign, and span 0.12 eV, or 24% of r²SCAN+rVV10's value. RPBE, without dispersion, has the opposite sign to r²SCAN+rVV10.", "zero_point_term_to_add_eV": {"r²SCAN+rVV10": -0.09}}, {"quantity": "desorption energy of what leaves", "definition": "The energy of the products apart less that of the path's end. It includes the surface's relaxation afterwards, and no barrier to it was searched for.", "eV": {"r²SCAN+rVV10": 0.1, "HSE06-D3(BJ)": 0.13, "rev-vdW-DF2": 0.09, "RPBE": -0.01}, "agreement": "The slab's 3 methods with dispersion agree on the sign, and span 0.04 eV.", "zero_point_term_to_add_eV": {"r²SCAN+rVV10": -0.08}}], "rate_constants": {"about": "log₁₀ of rates in s⁻¹ over one saddle at one site, by harmonic transition-state theory. Each takes its method's energies, and r²SCAN+rVV10's quantum vibrations of the atoms that the zero-point terms cover, with those under 50 cm⁻¹ raised to that. The spread is that of the methods with dispersion. It isn't the whole error, since tunnelling, other paths, anharmonic motion and the other atoms' entropy are left out. None is given where a barrier is too low for the theory, or from a molecule that the method binds by under 3kT. They haven't been checked against measurements, and aren't rates of growth or etching.", "tables": [{"of": "From the gas over the saddle. It's for a free site and an ideal gas at 1 Torr, and holds while adsorbed molecules mostly desorb again. None is given where they would mostly fill the site. ", "rates": [{"celsius": 400, "log10_per_second": {"r²SCAN+rVV10": 2.4, "HSE06-D3(BJ)": 3.1, "rev-vdW-DF2": 1.4, "RPBE": -3.5}, "spread_in_decades": 1.7}, {"celsius": 550, "log10_per_second": {"r²SCAN+rVV10": 2.5, "HSE06-D3(BJ)": 3.1, "rev-vdW-DF2": 1.7, "RPBE": -2.3}, "spread_in_decades": 1.4}, {"celsius": 700, "log10_per_second": {"r²SCAN+rVV10": 2.6, "HSE06-D3(BJ)": 3.2, "rev-vdW-DF2": 1.9, "RPBE": -1.4}, "spread_in_decades": 1.3}]}, {"of": "From the path's start over the saddle. The molecule can desorb instead, so this doesn't rank gases by how readily they react.", "rates": [{"celsius": 400, "log10_per_second": {"r²SCAN+rVV10": 8.5, "HSE06-D3(BJ)": 7.8, "rev-vdW-DF2": 9.4, "RPBE": null}, "spread_in_decades": 1.6}, {"celsius": 550, "log10_per_second": {"r²SCAN+rVV10": 9.5, "HSE06-D3(BJ)": 8.9, "rev-vdW-DF2": 10.1, "RPBE": null}, "spread_in_decades": 1.2}, {"celsius": 700, "log10_per_second": {"r²SCAN+rVV10": 10.1, "HSE06-D3(BJ)": 9.6, "rev-vdW-DF2": 10.7, "RPBE": null}, "spread_in_decades": 1.1}]}]}, "states": {"about": "All of these are r²SCAN+rVV10's, unless a key names another method. An atom's number is its place in the cell, and a bonded neighbour is any atom within about 1.3 times the sum of the covalent radii, which at a saddle can be a mere contact. Energies count from the surface before the step, with any arriving gas far away. An imaginary wavenumber is from DFT's curvature along a direction that the optimiser's model gave, so its size is a lower limit. Stiff vibrations are the harmonic ones above 1300 cm⁻¹, of the atoms around the reacting bonds alone. A slab's gap and edges are those of the whole thin slab at its k-points, surface states and underside included, so they aren't the material's own. Those points omit Γ, so they can overstate even the slab's gap, and serve only to compare states. Where a molecule has no bound empty level, its LUMO is a state of its box. The dipole is the whole cell's, and is positive where its positive end is on top.", "in_order": [{"state": "the surface before the step", "is": "a minimum", "lengths_Å": {"N6–H125": 1.02}, "stiff_vibrations_per_cm": [3434], "bonded_neighbours_Å": {"N6": "H125 1.02, In17 2.16, In16 2.17, In20 2.17", "H125": "N6 1.02"}, "bader_charges_e": {"N6": -1.41, "H125": 0.34}, "gap_eV": {"r²SCAN+rVV10": 1.37, "HSE06-D3(BJ)": 1.98}, "band_edges_from_the_vacuum_eV": {"r²SCAN+rVV10": {"highest_filled": -4.44, "lowest_empty": -3.08}, "HSE06-D3(BJ)": {"highest_filled": -4.82, "lowest_empty": -2.84}}, "dipole_e_Å": 0.2}, {"state": "the arriving gas", "is": "a molecule of SiH₄", "lengths_Å": {"Si127–H128": 1.48}, "stiff_vibrations_per_cm": [2237, 2242, 2243, 2244], "bonded_neighbours_Å": {"Si127": "H130 1.48, H129 1.48, H128 1.48, H131 1.48", "H128": "Si127 1.48"}, "bader_charges_e": {"Si127": 2.77, "H128": -0.69}, "homo_lumo_gap_eV": {"r²SCAN+rVV10": 8.81, "HSE06-D3(BJ)": 9.0}}, {"state": "the path's start", "is": "a minimum", "energy_eV": -0.66, "lengths_Å": {"H128–H125": 2.43, "Si127–H128": 1.58, "N6–H125": 1.02, "Si127–N6": 4.03}, "stiff_vibrations_per_cm": [1357, 1702, 2066, 2072, 3431], "bonded_neighbours_Å": {"N6": "H125 1.02, In16 2.14, In17 2.15, In20 2.16", "H125": "N6 1.02", "Si127": "H130 1.51, H131 1.51, H128 1.58, H129 1.68, N1 1.81", "H128": "Si127 1.58"}, "bader_charges_e": {"N6": -1.42, "H125": 0.36, "Si127": 2.86, "H128": -0.73, "sum over the atoms from the gas": 0.04}, "gap_eV": {"r²SCAN+rVV10": 1.22, "HSE06-D3(BJ)": 1.81}, "dipole_e_Å": -0.39, "other_bonds_since_the_reactants": "N1–Si127 and In23–H129 formed"}, {"state": "the saddle", "is": "a saddle", "energy_eV": 0.13, "lengths_Å": {"H128–H125": 1.0, "Si127–H128": 2.15, "N6–H125": 1.33, "Si127–N6": 3.99}, "angles_deg": {"Si127–H128–H125": 137, "N6–H125–H128": 162}, "imaginary_wavenumber_per_cm": 1076, "stiff_vibrations_per_cm": [1356, 1620, 1947, 2159, 2174], "bonded_neighbours_Å": {"N6": "H125 1.33, In16 2.11, In17 2.11, In20 2.13", "H125": "H128 1.00, N6 1.33", "Si127": "H130 1.49, H131 1.49, H129 1.53, N1 1.76", "H128": "H125 1.00"}, "bader_charges_e": {"N6": -1.45, "H125": 0.3, "Si127": 2.84, "H128": -0.42}, "gap_eV": {"r²SCAN+rVV10": 1.09, "HSE06-D3(BJ)": 1.64}, "dipole_e_Å": -0.26, "other_bonds_since_the_reactants": "N1–Si127 formed"}, {"state": "the path's end", "is": "a minimum", "energy_eV": -0.51, "lengths_Å": {"H128–H125": 0.75, "Si127–H128": 4.13, "N6–H125": 2.55, "Si127–N6": 3.95}, "stiff_vibrations_per_cm": [2127, 2156, 2173, 4271], "bonded_neighbours_Å": {"N6": "In16 2.07, In17 2.08, In20 2.10", "H125": "H128 0.75", "Si127": "H130 1.49, H131 1.49, H129 1.50, N1 1.73", "H128": "H125 0.75"}, "bader_charges_e": {"N6": -1.49, "H125": 0.04, "Si127": 2.89, "H128": -0.06}, "gap_eV": {"r²SCAN+rVV10": 1.25, "HSE06-D3(BJ)": 1.89}, "dipole_e_Å": -0.05, "other_bonds_since_the_reactants": "N1–Si127 formed"}, {"state": "the surface after the step", "is": "a minimum", "lengths_Å": {"Si127–N6": 3.94}, "stiff_vibrations_per_cm": [2128, 2156, 2175], "bonded_neighbours_Å": {"N6": "In16 2.07, In17 2.08, In20 2.10", "Si127": "H130 1.49, H131 1.49, H129 1.50, N1 1.73"}, "bader_charges_e": {"N6": -1.49, "Si127": 2.89}, "gap_eV": {"r²SCAN+rVV10": 1.24, "HSE06-D3(BJ)": 1.88}, "band_edges_from_the_vacuum_eV": {"r²SCAN+rVV10": {"highest_filled": -4.62, "lowest_empty": -3.38}, "HSE06-D3(BJ)": {"highest_filled": -5.03, "lowest_empty": -3.14}}, "dipole_e_Å": -0.02, "other_bonds_since_the_reactants": "N1–Si127 formed"}, {"state": "the leaving gas", "is": "a molecule of H₂", "lengths_Å": {"H128–H125": 0.74}, "stiff_vibrations_per_cm": [4431], "bonded_neighbours_Å": {"H125": "H128 0.74", "H128": "H125 0.74"}, "bader_charges_e": {"H125": 0.0, "H128": 0.0}, "homo_lumo_gap_eV": {"r²SCAN+rVV10": 10.91, "HSE06-D3(BJ)": 11.49}}]}, "structures": {"about": "Positions in Å of the reacting groups and the atoms that hold them, with the vacuum along +z. The slab is periodic in its plane, so two bonded atoms may be printed a cell apart. The minima and saddles are r²SCAN+rVV10's.", "the path's start": "N1 4.07 0.03 17.69; N6 4.08 3.56 17.65; In16 5.08 1.78 16.98; In17 2.04 3.55 17.00; In20 5.07 5.39 17.04; In23 5.11 -1.77 17.14; H125 4.06 3.49 18.67; Si127 4.11 -0.02 19.50; H128 3.34 1.35 19.56; H129 4.92 -1.48 19.32; H130 5.28 0.49 20.29; H131 3.07 -0.76 20.30", "the saddle": "N1 4.11 0.02 17.75; N6 4.07 3.51 17.70; In16 5.09 1.81 16.97; In17 2.08 3.55 17.00; In20 5.02 5.32 17.12; In23 5.09 -1.77 17.00; H125 3.92 2.83 18.83; Si127 4.18 -0.04 19.51; H128 3.80 2.07 19.47; H129 4.47 -1.53 19.72; H130 5.38 0.54 20.17; H131 2.90 0.10 20.26", "the path's end": "N1 4.09 -0.01 17.75; N6 4.08 3.52 17.74; In16 5.07 1.86 17.02; In17 2.12 3.55 17.04; In20 5.01 5.30 17.12; In23 5.11 -1.77 16.97; H125 2.89 3.60 20.01; Si127 4.10 -0.03 19.48; H128 2.40 3.57 20.57; H129 4.43 -1.39 20.01; H130 5.10 0.91 20.06; H131 2.77 0.33 20.06"}, "run_times": ["relaxations with the learned potential PET-MAD and D3(BJ) (126 atoms): 24 s on 8 vCPUs (Intel Xeon).", "search for the step's paths with the learned potential PET-MAD and D3(BJ), 2 runs (131 atoms): 1,508 to 2,333 s each on 16 vCPUs (AMD EPYC, Intel Xeon).", "r²SCAN+rVV10 relaxation in our DFT code, with the learned potential PET-MAD choosing the steps, 8 runs (126 to 131 atoms): 70 to 191 s each on 16 vCPUs (AMD EPYC, Intel Xeon).", "r²SCAN+rVV10 single point in our DFT code, with a search for lower electronic states, 11 runs (126 to 131 atoms): 123 to 549 s each on 16 vCPUs (AMD EPYC, Intel Xeon, Intel Xeon 6975P-C).", "r²SCAN+rVV10 relaxation of a molecule in our DFT code, with the learned potential PET-MAD choosing the steps, 2 runs (2 to 5 atoms): 19 to 28 s each on 8 vCPUs (AMD EPYC, Intel Xeon).", "r²SCAN+rVV10 single point of a molecule in our DFT code, with a search for lower electronic states, 2 runs (2 to 5 atoms): 20 to 21 s each on 8 vCPUs (AMD EPYC).", "r²SCAN+rVV10 search for saddles and their ends in our DFT code, with the learned potential PET-MAD choosing the steps (131 atoms): 1,056 s on 16 vCPUs (Intel Xeon).", "search for the lowest product with the learned potential PET-MAD and D3(BJ), 2 runs (131 atoms): 227 to 303 s each on 16 vCPUs (Intel Xeon).", "rev-vdW-DF2 single point in our DFT code, with a search for lower electronic states, 2 runs (126 to 129 atoms): 90 to 116 s each on 16 vCPUs (AMD EPYC).", "RPBE single point in our DFT code, with a search for lower electronic states, 2 runs (126 to 129 atoms): 94 to 266 s each on 16 vCPUs (AMD EPYC).", "HSE06-D3(BJ) single point in our DFT code, with a search for lower electronic states, 2 runs (126 to 129 atoms): 28 to 34 s each on one H100.", "ωB97M-V single point in our DFT code, with a search for lower electronic states (129 atoms): 66 s on one H100.", "rev-vdW-DF2 single point of a molecule in our DFT code, with a search for lower electronic states, 2 runs (2 to 5 atoms): 10 to 34 s each on 8 vCPUs (AMD EPYC, Intel Xeon).", "RPBE single point of a molecule in our DFT code, with a search for lower electronic states, 2 runs (2 to 5 atoms): 6 to 17 s each on 8 vCPUs (AMD EPYC, Intel Xeon).", "HSE06-D3(BJ) single point of a molecule in our DFT code, with a search for lower electronic states, 2 runs (2 to 5 atoms): 15 to 39 s each on 8 vCPUs (AMD EPYC, Intel Xeon).", "rev-vdW-DF2 single points on 4 structures in our DFT code, with a search for lower electronic states (131 atoms): 608 s on 16 vCPUs (AMD EPYC).", "RPBE single points on 4 structures in our DFT code, with a search for lower electronic states (131 atoms): 439 s on 16 vCPUs (AMD EPYC).", "HSE06-D3(BJ) single points on 4 structures in our DFT code, with a search for lower electronic states (131 atoms): 3,591 s on 16 vCPUs (AMD EPYC).", "r²SCAN+rVV10 force constants by finite differences in our DFT code, 5 runs (126 to 131 atoms): 846 to 1,744 s each on 16 vCPUs (AMD EPYC, Intel Xeon).", "r²SCAN+rVV10 force constants by finite differences in our DFT code, 2 runs (2 to 5 atoms): 48 to 77 s each on 8 vCPUs (AMD EPYC, Intel Xeon)."]}